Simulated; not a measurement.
{"formula": "V4Mo2In3C3", "space_group": "C2/c", "property": "electric field gradients and quadrupole couplings", "method": {"name": "r²SCAN", "program": "dft", "known_error": "In our tests on 74 crystals, 83 quadrupole couplings of various elements lay typically 10% from the measured ones, and within 25% four times in five, though small ones can be far off."}, "notes": ["The gradients are for atoms at rest. Vzz is the tensor's principal value of largest size. A coupling is the size of eQVzz/h, for the isotope's tabulated quadrupole moment Q (Stone, IAEA, INDC(NDS)-0833, 2021). A site's number counts its element's sites in the structure's order.", "Spin–orbit coupling is left out, which can move the gradients at and beside In. In our tests it moved some heavy elements' by next to nothing, and Bi's in Bi₂Se₃ by over half."], "caution": "Some of these results are doubtful; see the notes after them.", "values": {"sites": {"V1": {"Vzz_1e21_V_per_m2": 0.99, "asymmetry": 0.08, "isotope": "51V", "quadrupole_coupling_size_MHz": 1.25, "highest_NQR_line_MHz": 0.267}, "V2": {"Vzz_1e21_V_per_m2": 0.97, "asymmetry": 0.1, "isotope": "51V", "quadrupole_coupling_size_MHz": 1.22, "highest_NQR_line_MHz": 0.261}, "Mo": {"Vzz_1e21_V_per_m2": -0.77, "asymmetry": 0.88, "isotope": "95Mo", "quadrupole_coupling_size_MHz": 0.412, "highest_NQR_line_MHz": 0.111}, "In1": {"Vzz_1e21_V_per_m2": -19.1, "asymmetry": 0.0, "Vzz_axis": "at 38° to its shortest bond (to Mo)", "isotope": "115In", "quadrupole_coupling_size_MHz": 357, "highest_NQR_line_MHz": 59.5}, "In2": {"Vzz_1e21_V_per_m2": -19.4, "asymmetry": 0.01, "Vzz_axis": "at 37° to its shortest bond (to Mo)", "isotope": "115In", "quadrupole_coupling_size_MHz": 363, "highest_NQR_line_MHz": 60.5}, "C1": {"Vzz_1e21_V_per_m2": 0.08, "asymmetry": 0.51}, "C2": {"Vzz_1e21_V_per_m2": 0.12, "asymmetry": 0.15}}}, "structure": {"cell": {"a": 9.139, "b": 5.28, "c": 13.982, "beta": 102.6}, "sites": [["V", "8f", 0.1092, 0.0868, 0.0774], ["V", "8f", 0.2259, 0.0813, 0.4226], ["Mo", "8f", 0.0548, 0.4184, 0.9197], ["In", "4e", 0, 0.9204, 0.25], ["In", "8f", 0.1691, 0.4144, 0.251], ["C", "4c", 0.25, 0.25, 0], ["C", "8f", 0.087, 0.2388, 0.5]], "relaxed_in": "r²SCAN", "starting_structure": "a calculated one from the Open Quantum Materials Database"}, "ground_state": {"method": "r²SCAN", "program": "dft", "energy_above_hull_meV_per_atom": 90, "magnetic_order": "none"}, "notes_on_the_results": {"notes": ["By Löwdin's projections, In1's p orbital along the axis of Vzz holds 1.00 electrons, and the two across it 0.67 each on average; In2's p orbital along the axis of Vzz holds 1.01 electrons, and the two across it 0.67 each on average. These counts move charge from anions to cations, so they compare only between sites with like neighbours, and to about 0.03 electron. In our tests such counts followed large changes of a gradient, but not always those of about 10%.", "At V1, V2, Mo, C1 and C2, a coarser mesh of k-points may change the gradient by up to a quarter, or by 0.04 × 10²¹ V/m² where it is small.", "Where the asymmetry is near 1, Vzz's sign and axis say little."]}, "run_times": {"this_property": ["r²SCAN single point with electric field gradients, 2 runs (24 atoms): 34 s (300 k-points) and 42 s (576 k-points) on 16 vCPUs (Intel Xeon).", "r²SCAN single point (24 atoms, 300 k-points): 55 s on 16 vCPUs (Intel Xeon).", "Together these used 35 vCPU-minutes."]}}